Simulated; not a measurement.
{"formula": "BaGa2I8", "space_group": "C2/m", "property": "Bader charges", "method": {"name": "r²SCAN+rVV10, with Bader's analysis of the density", "program": "our DFT code", "known_error": "In our tests on over 100 crystals, our DFT code's and VASP's mean charges of an element differed by 0.01 e in the median, and by about 0.3 e at most, in perchlorates, where our DFT code's match a calculation with all the electrons."}, "notes": ["Sites are numbered by element in the order of the structure's list, and are given only where an element's atoms differ by 0.05 e or more.", "A Bader charge is not an oxidation state: in a salt it's usually smaller, and in an alloy it also counts how the atoms share the space.", "Our own script averages the atoms' charges, and gives any maximum of the density on a bond between two like atoms of a non-metal or metalloid to those atoms.", "The values leave out spin–orbit coupling.", "The remaining notes are on the crystal's structure and ground state.", "The gap of a halide in r²SCAN+rVV10 is typically 25 to 35% too narrow, by our tests.", "With spin–orbit coupling a gap in r²SCAN+rVV10 is usually too narrow, so it needn't be nearer the real one than the gap without."], "caution": "The crystal's structure or ground state is in some doubt; see the notes after the results.", "values": {"mean_charges_e": {"Ba": 1.55, "Ga": 1.06, "I": -0.46}, "charges_of_unlike_sites_e": {"I1": -0.5, "I2": -0.44, "I3": -0.45}, "mean_basin_volumes_Å3": {"Ba": 31.0, "Ga": 15.2, "I": 51.0}}, "structure": {"cell": {"a": 14.534, "b": 8.208, "c": 8.427, "beta": 107.69}, "sites": [["Ba", "2a", 0, 0, 0], ["Ga", "4i", 0.1994, 0, 0.6873], ["I", "4i", 0.1816, 0, 0.3734], ["I", "4i", 0.3827, 0, 0.8155], ["I", "8j", 0.1165, 0.2464, 0.771]], "relaxed_in": "r²SCAN+rVV10", "starting_structure": "a calculated one from the Open Quantum Materials Database"}, "ground_state": {"method": "r²SCAN+rVV10", "program": "our DFT code", "energy_above_hull_meV_per_atom": 38, "magnetic_order": "none"}, "notes_on_the_results": {"notes": ["The remaining notes are on the crystal's structure and ground state.", "The crystal's relaxation moved far from the starting structure.", "The crystal lies 38 meV per atom above another structure of this formula, one built by analogy with a form of BaAl₂Cl₈, in space group P2/c."]}, "run_times": {"this_property": ["Our DFT code, r²SCAN+rVV10 single point with Bader charges (11 atoms, 96 k-points): 14 s on 16 vCPUs (AMD EPYC)."]}}